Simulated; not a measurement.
{"step": "Al(iPr-amd)Cl2* → AlCl2* + iPr-amd*", "abbreviations": {"iPr-amd": "N,N'-diisopropylacetamidinate, C8H17N2"}, "face": "η₂-CuAl(001)", "about": "Part of a network of reactions for the thermal atomic layer deposition of CuAl on itself. The slab was cut from the crystal at rev-vdW-DF2's lattice (a = 12.064, b = 4.085, c = 6.914 Å), and is 11.3 Å thick, with its lowest 70% of atoms held and Al and Cu outermost. That cell is monoclinic, with β = 124.9°. In rev-vdW-DF2 it had the lowest surface energy of 43 endings of 6 low-index faces that aren't polar, each in its smallest cell, at chemical potentials midway between those of the film's equilibria with its two neighbouring solids. In rev-vdW-DF2's tests of this slab with Cl, CO and an adatom, a finer k-mesh than the energies' moved an energy of adsorption by up to 0.02 eV (1.6%), a wider cell (where the site was the same) by 0.01 eV (1.1%), and more held layers by 0.05 eV (3.6%), where the percentages are of those energies' mean size. The film is taken to be this form of the crystal, though it may grow in another, or be amorphous.", "method": "Plane-wave PAW DFT in our DFT code. rev-vdW-DF2 made the structures and vibrations, from starts that learned potentials proposed, and r²SCAN+rVV10, optB88-vdW and RPBE are single points on those structures. optB88-vdW is close kin to rev-vdW-DF2, so their agreement shows little, and RPBE has no dispersion, so it binds large fragments too weakly. A star marks what is adsorbed. Each fragment is alone in its cell on a clean face, where a film that grows is crowded and rough. Energies are electronic, with no zero-point energy unless they say so. The slab is Al72Cu66, with its lowest 96 atoms held, in a cell of 1.48 nm² by 30 Å, with a dipole correction. Its k-mesh is 2×2 shifted for structures and 3×3 shifted for energies, which are extrapolated from a Gaussian smearing of 0.2 eV. Each energy had a search for lower electronic states. rev-vdW-DF2's also tested for a magnet, and the other methods have spin only where it found one. Wavenumbers are with the slab held still, so by the reduced mass the stretch of a bond to one of its atoms is too low, by up to about half where that atom is much the lighter. Reactants and products are each at their lowest found, and apart, from runs that aren't among those timed here. Free molecules and solids were relaxed in rev-vdW-DF2 too, in cells and meshes of their own, and each method has one cutoff for them and the slab. Atoms count as bonded within 1.22 times the sum of their covalent radii plus 0.1 Å, and hollows of different stacking aren't told apart.", "search": "The learned potential PET-MAD began 32 scans, and refined the lowest, which it also tried at 24 other places. Another learned potential climbed from 32 copies of the lowest tops. DFT tried 3 of the lowest paths, and a lower one may exist. Moves between sites and conformers are taken to be faster than the step. One calculator jumped between all these structures, which is the likely cause of any warning on its trajectory's energy.", "known_errors": ["Against 15 barriers of small molecules on Ru, Rh, Ir and NiAl, derived from measurements (three are those of functionals that match molecular beams, one of them RPBE), the mean absolute error was 0.41 eV (46% of the mean size) in rev-vdW-DF2, 0.50 (55%) in r²SCAN+rVV10, 0.35 (39%) in optB88-vdW and 0.16 (18%) in RPBE. On average rev-vdW-DF2 put the 7 from the gas 0.56 eV (77%) too low, the 5 splittings on the surface 0.29 eV (31%) too low and the 3 recombinations 0.28 eV (22%) too high. In rev-vdW-DF2, 29 differences between them of over 0.2 eV (0.87 on average) were 58% off, and 86% had the right sign. So rev-vdW-DF2 missed our pass mark (0.2 eV and 25%, with differences under 50% off and 85% right in sign). RPBE met it. Trends between faces are barely tested. No measured case had a halogen, a precursor or a large ligand, or was on Mo or a silicide.", "In all 26 whole reactions that were checked against tabulated enthalpies (of metal halides, carbonyls and RuO₄), all four methods put the way from the gaseous precursor to the film too far uphill, by a mean 1.6 to 1.9 eV a molecule (47% to 57% of the mean size). Their spread doesn't show this error, and how it's shared among the steps is unknown.", "A random 162 steps were searched again on PET-MAD alone, about three times as hard and from another seed. In rev-vdW-DF2 its top was over 0.1 eV lower (about 14% of a typical barrier) in 24, and that much higher in 11. Only 10 of the lower ones were converged saddles that lead to the products, and those were at most 0.5 eV lower.", "As a test of the program alone, VASP made r²SCAN+rVV10 single points on the same structures for 1099 steps of smaller fragments without spin. Its barriers differed from our DFT code's by a mean 0.004 eV (0.6% of their mean size), and by at most 0.03."], "outcome": "The top is a saddle that was converged on DFT's forces, with a negative curvature along its mode. DFT relaxations from its two sides gave the structures before and after it. Those could stop at 0.05 eV/Å, so either may be a shelf and no true minimum.", "top_above_the_reactants_eV": {"rev-vdW-DF2": 0.23, "r²SCAN+rVV10": 0.3, "optB88-vdW": 0.19, "RPBE": 0.3, "range": "0.11 eV, 43% of their mean size (0.11 eV without RPBE)"}, "top_above_the_free_molecule_eV": {"rev-vdW-DF2": -1.46, "r²SCAN+rVV10": -1.52, "optB88-vdW": -1.65, "RPBE": 0.57, "range": "2.22 eV, 171% of their mean size (0.19 eV without RPBE)", "signs": "differ, but only by RPBE's"}, "reaction_energy_eV": {"rev-vdW-DF2": -0.1, "r²SCAN+rVV10": -0.04, "optB88-vdW": -0.11, "RPBE": -0.19, "range": "0.15 eV, 136% of their mean size (0.07 eV without RPBE)", "signs": "agree"}, "rates": {"about": "By transition-state theory, at kT/h over the highest in free energy of the top and the two sides, with no tunnelling, diffusion or count of equivalent paths. Where two fragments meet, a constant is per site, and is to be multiplied by both coverages. The adsorbate's atoms vibrate harmonically on a rigid slab, with imaginary modes and those under 50 cm⁻¹ raised to that, which understates the entropy of what is loosely bound.", "°C": [200, 300, 400], "forward": {"rev-vdW-DF2_zero_point_change_to_the_top_eV": 0.0, "rev-vdW-DF2_prefactor_over_the_top_at_300_°C_per_s": "3.0e+12", "log10_rate_constant_per_s": {"rev-vdW-DF2": [10.1, 10.5, 10.8], "r²SCAN+rVV10": [9.3, 9.8, 10.2], "optB88-vdW": [10.5, 10.8, 11.1], "RPBE": [9.3, 9.8, 10.2], "range": [1.2, 1.0, 0.9], "range_without_RPBE": [1.2, 1.0, 0.9]}}, "backward": {"rev-vdW-DF2_zero_point_change_to_the_top_eV": -0.01, "rev-vdW-DF2_prefactor_over_the_top_at_300_°C_per_s": "2.0e+12", "log10_rate_constant_per_s": {"rev-vdW-DF2": [8.8, 9.4, 9.9], "r²SCAN+rVV10": [8.8, 9.4, 9.8], "optB88-vdW": [9.1, 9.7, 10.1], "RPBE": [7.1, 8.0, 8.7], "range": [2.0, 1.7, 1.4], "range_without_RPBE": [0.3, 0.3, 0.3]}}, "from_the_gas": {"about": "Of an ideal gas that is trapped at every collision, and then either leaves or takes this step, on 15 sites a nm².", "collisions_per_site_and_s_at_10_Pa": [5200.0, 4700.0, 4400.0], "log10_chance_per_collision": {"rev-vdW-DF2": [0.0, 0.0, 0.0], "r²SCAN+rVV10": [0.0, 0.0, 0.0], "optB88-vdW": [0.0, 0.0, 0.0], "RPBE": [-13.7, -12.5, -11.6], "range": [13.7, 12.5, 11.6], "range_without_RPBE": [0.0, 0.0, 0.0]}}}, "in_rev-vdW-DF2": {"apart": {"Al(iPr-amd)Cl2*": "Al to 2 Al and 1 Cu; N to 1 Al; Cl to 1 Al (×2)", "AlCl2*": "Al to 3 Al and 2 Cu; Cl to 1 Al (×2)", "iPr-amd*": "N to 1 Al (×2)"}, "along_the_path": {"before": {"eV_against_the_top_on_the_structures_mesh": -0.05, "parting_Al1–N7_Å": 2.15, "bonded": "Al to 2 Al and 1 Cu; N to 1 Al (×2); Cl to 1 Al"}, "top": {"eV_against_the_top_on_the_structures_mesh": 0.0, "parting_Al1–N7_Å": 2.62, "bonded": "Al to 2 Al and 1 Cu; N to 1 Al (×2); Cl to 1 Al"}, "after": {"eV_against_the_top_on_the_structures_mesh": -0.23, "parting_Al1–N7_Å": 4.12, "bonded": "Al to 2 Al and 1 Cu; N to 1 Al (×2); Cl to 1 Al"}}, "at_the_top": {"bonds_to_the_slab_Å": {"Al1–Cu(s)": [2.29], "Al1–Al(s)": [3.0, 3.02], "N7–Al(s)": [2.02], "N18–Al(s)": [1.99], "Cl29–Al(s)": [2.5]}, "own_bonds_Å": {"C2–C6": 1.51, "C6–N7": 1.38, "N7–C8": 1.52, "C8–C10": 1.53, "C8–C14": 1.54, "C6–N18": 1.33, "N18–C19": 1.5, "C19–C21": 1.53, "C19–C25": 1.53, "Al1–Cl29": 2.31, "Al1–Cl30": 2.15}, "bader_charge_e": -0.83, "bader_charges_e": {"Al1": 1.86, "C2": 0.02, "C6": 0.97, "N7": -1.36, "C8": 0.28, "C10": 0.02, "C14": 0.02, "N18": -1.33, "C19": 0.28, "C21": 0.02, "C25": 0.02, "Cl29": -0.87, "Cl30": -0.82}, "work_function_eV": {"clean": 4.1, "with_it": 3.62}, "d_band_centre_of_the_bonded_atoms_when_clean_eV": -3.42, "largest_move_of_a_slab_atom_Å": 0.51, "wavenumbers_cm-1": "83i 50 53 59 67 74 88 97 110 125 130 146 148 154 156 175 179 182 196 210 234 283 303 321 330 347 388 412 432 434 486 498 563 596 705 750 791 864 896 901 905 925 934 982 999 1014 1096 1107 1113 1125 1142 1152 1275 1294 1295 1337 1349 1352 1356 1371 1374 1401 1414 1415 1423 1425 1431 1438 1443 1447 1462 1473 1495 2742 2813 2916 2938 2942 2957 2978 2983 2994 3001 3012 3016 3026 3027 3040 3076 3152", "structure_Å": "Al1 0.00 0.00 2.16; C2 -2.82 -1.66 4.33; H3 -3.03 -2.70 4.63; H4 -1.87 -1.35 4.78; H5 -3.60 -1.03 4.73; C6 -2.73 -1.57 2.82; N7 -1.60 -2.08 2.22; C8 -0.85 -3.21 2.89; H9 -0.02 -3.39 2.16; C10 -1.67 -4.49 2.92; H11 -2.56 -4.42 3.56; H12 -1.05 -5.32 3.29; H13 -2.01 -4.76 1.90; C14 -0.14 -2.97 4.24; H15 0.72 -3.66 4.28; H16 -0.79 -3.20 5.10; H17 0.25 -1.95 4.35; N18 -3.70 -0.99 2.12; C19 -4.81 -0.22 2.80; H20 -5.41 0.14 1.93; C21 -4.33 1.06 3.48; H22 -5.22 1.66 3.77; H23 -3.74 1.66 2.77; H24 -3.72 0.90 4.37; C25 -5.81 -1.07 3.60; H26 -5.48 -1.34 4.61; H27 -6.04 -2.00 3.05; H28 -6.75 -0.50 3.69; Cl29 2.12 -0.86 2.50; Cl30 -0.52 0.94 4.02; Al(s) 1.82 -1.15 0.04; Cu(s) -0.22 0.32 -0.09; Al(s) -1.11 -2.05 0.27; Al(s) -4.26 -1.15 0.22"}}, "notes": ["Whatever has over nine atoms other than H is in a wider cell than the rest. Each energy is taken against its own cell's clean slab.", "In RPBE the reactant lies above the free molecule at this structure, so that method's rates here mean little.", "No barrier was sought between the gas and its adsorbed state."], "run_times": ["a search for a fragment's poses with the learned potential PET-MAD (168 atoms): 1,403 s on 16 vCPUs (AMD EPYC).", "a search for a step's saddles with the learned potential PET-MAD (168 atoms): 4,117 s on 16 vCPUs (AMD EPYC).", "rev-vdW-DF2 search for a saddle and its ends in our DFT code, with the learned potential PET-MAD choosing the steps, 2 runs (168 atoms): 2,251 to 2,354 s each on 16 vCPUs (Intel Xeon).", "rev-vdW-DF2 relaxation of a slab in our DFT code (138 atoms): 83 s on 16 vCPUs (AMD EPYC).", "rev-vdW-DF2 single point on a slab in our DFT code, with a search for lower electronic states, 2 runs (138 atoms): 58 to 892 s each on 16 vCPUs (AMD EPYC, Intel Xeon).", "r²SCAN+rVV10 single point on a slab in our DFT code, with a search for lower electronic states, 2 runs (138 to 168 atoms): 311 to 404 s each on 16 vCPUs (AMD EPYC).", "optB88-vdW single point on a slab in our DFT code, with a search for lower electronic states, 2 runs (138 to 168 atoms): 109 to 238 s each on 16 vCPUs (AMD EPYC, Intel Xeon).", "RPBE single point on a slab in our DFT code, with a search for lower electronic states, 2 runs (138 to 168 atoms): 92 to 166 s each on 16 vCPUs (AMD EPYC, Intel Xeon).", "searches for saddles and their ends with a learned potential, and not DFT (168 atoms): 13 s on one shared H100.", "a run of our DFT code that needed more memory (168 atoms): 1,060 s on 16 vCPUs (Intel Xeon).", "rev-vdW-DF2 single point on a slab in our DFT code, with a search for lower electronic states (168 atoms): 322 s on 32 vCPUs (AMD EPYC).", "rev-vdW-DF2 force constants of an adsorbate by finite differences in our DFT code, 5 runs (168 atoms): 1,107 to 3,755 s each on 16 vCPUs (AMD EPYC, Intel Xeon)."]}